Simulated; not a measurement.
{"formula": "K3UCl6", "space_group": "P2_1/c", "property": "magnetic ground state among collinear orders", "method": {"name": "r²SCAN+U (U = 1 eV on uranium)", "program": "dft", "known_error": "On oxides and halides of Ce and uranium we have tested it on only two measured magnets, which are too few to give its error."}, "notes": ["The moments are spins alone, and a site's is that within a sphere whose radius is about 0.4 of its atom's shortest bond.", "The values with spin–orbit coupling rest on a further run, with no atom moved and the spins started along c. All the others leave it out. A small change in an actinide's spin doesn't show that the coupling matters little.", "The moments on uranium are the spins alone, without the orbital moment, which opposes the spin and is usually as large or larger. The real moments on uranium, and their order, may be quite different, or they may vanish.", "In our tests on UO₂, CeO₂ and CeF₃, the gap in r²SCAN+U was about 1 to 3 eV too narrow (against the measured gaps in Chen and Kaltsoyannis, J. Phys. Chem. C 126, 11426, 2022; Lukens et al., Chemical Science, 2023; and Itoh et al., Journal of Luminescence, 2009).", "With spin–orbit coupling a gap in r²SCAN+U is usually too narrow, so it needn't be nearer the real one than the gap without."], "caution": "Some of these results are doubtful; see the notes after them.", "values": {"magnetic_order": "ferromagnetic", "kind_of_order_is_decided_in_this_method": false, "net_moment_μB_per_formula_unit": 3.0, "magnetisation_T": 0.11, "site_moments_μB": {"U": 2.72}, "with_spin_orbit": {"sizes_of_spin_moments_μB": {"U": 2.61}, "net_spin_moment_μB_per_formula_unit": 2.9}, "without_it_on_the_same_k_points": {"sizes_of_spin_moments_μB": {"U": 2.72}, "net_spin_moment_μB_per_formula_unit": 3.0}}, "structure": {"cell": {"a": 7.494, "b": 8.048, "c": 12.875, "beta": 123.13}, "sites": [["K", "2a", 0, 0, 0], ["K", "4e", 0.2096, 0.0772, 0.7395], ["U", "2d", 0.5, 0, 0.5], ["Cl", "4e", 0.1424, 0.1795, 0.4416], ["Cl", "4e", 0.2464, 0.7161, 0.4173], ["Cl", "4e", 0.4035, 0.0665, 0.2632]], "relaxed_in": "r²SCAN+U (U = 1 eV on uranium)", "starting_structure": "a calculated one from the Alexandria database"}, "ground_state": {"method": "r²SCAN+U", "program": "dft", "energy_above_hull_meV_per_atom": 25}, "notes_on_the_results": {"notes": ["The magnetic order is undecided, since the lowest states are too close to rank with confidence. One of them has opposed spins and no net moment, and the values are for another. The spins lie 7.5 Å or more apart and hardly couple, so they would be paramagnetic at all but the lowest temperatures.", "This is the lowest state found from seven collinear starts. With the full k-points, and relaxed only where that promised a gain, the best other state, in which the share of U–U pairs that are opposed is none at 7.49 Å and all at 7.59 Å, lies within 0.1 meV per U of it. An order that turns over less often, as with two layers up and two down, or unevenly, as with one spin in four, lies closer to parallel spins, at 0.0 meV per U with the full k-points, but isn't counted as the best other state.", "The electrons with a U may settle in several states, and this is the lowest that a search found in this cell."]}}